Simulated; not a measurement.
{"conductor": "Al (fcc)", "boundary": "Σ3 (7 7 -11)/(-5 -5 13)[1-10] asymmetric tilt boundary", "disorientation_deg": 60.0, "series": ["The resistance of grain boundaries in Al (fcc): the misorientation of the (111) twin, on other planes through [1-10]", "The resistance of the Σ3 (7 7 -11)/(-5 -5 13)[1-10] asymmetric tilt boundary in cubic conductors"], "method": "Landauer transmission at zero bias between two semi-infinite perfect crystals, from plane-wave PAW DFT in our DFT code, in r²SCAN, PBEsol and LAK (the meta-GGA of Lebeda, Aschebrock and Kümmel), all on one structure. The junction's potential comes from a slab of 197 atoms, with about 15 Å or more of each crystal, k-points that span 38 Å or more, a Gaussian smearing of 0.1 eV and no search for lower electronic states. Each crystal's potential comes from a bulk run of its own. The plane waves fade out smoothly around 300 eV in r²SCAN, 300 eV in PBEsol and 570 eV in LAK. The conductance per area, G, is averaged over the electrons' energies at 300 K, with the atoms at rest, and is summed over 494 inequivalent k-points in r²SCAN, which the program refined. With G₁ and G₂ the perfect crystals' ballistic conductances, the specific resistance is 1/G − (1/G₁ + 1/G₂)/2, a formula that takes the arriving electrons' directions to be randomised. 1 fΩ m² is 10⁻¹⁵ Ω m². In r²SCAN, PBEsol and LAK we left out the program's second self-consistent run, at 300 K and on refined k-points.", "structure_found_by": "The clean boundary is flat, ordered and at 0 K. 1,012 trials on interatomic potentials, ranked by the learned potential PET-MAD, proposed its forms. r²SCAN relaxed the best in a periodic bicrystal, whose boundaries are about 17 Å apart, and this is the lowest that ended soundly, or the simplest that ties with it. It was then set between two perfect crystals at r²SCAN's lattice, which were held at the offset of that bicrystal's grains, and r²SCAN relaxed the 23 Å between them again, in a slab with about 7 Å or more of each.", "tests": "On 15 ordered grain boundaries in 11 conductors, 25 Å of each crystal in the slab changed the resistance by at most 0.5%. Relaxing a region about 10 Å thicker around each of those boundaries changed its resistance by at most 2%. As a second code, SIESTA with TBtrans repeated 200 of our smaller ordered boundaries in PBEsol, on the same structures and by the same formula. Of those, 95 had a guest, and 183 were drawn at random. It gave no result on 2 more. Our DFT code's whole resistance differed from SIESTA's by a median 1.3%, and by at most 20%.", "lab_check": "This method missed its lab check. As a share of what measured polycrystals show for each boundary crossed, which is itself uncertain by up to twofold, the median resistance of clean coincidence boundaries was about 90% in Al, 20% in Cu and 20% in Ni. Against less certain measurements it was about 50% in Au and 80% in Mo. Aluminium's coherent twin resisted 9 times as much as in its one measurement, in each of two programs. Earlier studies by this method missed too, as real boundaries in bulk metals resisted more than the calculated ones.", "results": {"r²SCAN": {"specific_resistance_fOhm_m2": 0.286, "conductance_per_fOhm_m2": 1.009, "perfect_crystal's_ballistic_conductance_per_fOhm_m2": {"lower grain": 1.4, "upper grain": 1.43}, "percent_of_channels_reflected": {"lower grain": 28.1, "upper grain": 29.5}, "percent_that_must_reflect_for_want_of_a_channel_at_the_same_wavevector_of_this_cell": {"lower grain": 4.0, "upper grain": 6.0}, "program's_estimate_of_the_k_sum's_error_in_the_conductance_percent": 0.7}, "PBEsol": {"specific_resistance_fOhm_m2": 0.257, "conductance_per_fOhm_m2": 1.08, "perfect_crystal's_ballistic_conductance_per_fOhm_m2": {"lower grain": 1.48, "upper grain": 1.51}, "percent_of_channels_reflected": {"lower grain": 27.1, "upper grain": 28.3}, "percent_that_must_reflect_for_want_of_a_channel_at_the_same_wavevector_of_this_cell": {"lower grain": 4.0, "upper grain": 5.0}, "program's_estimate_of_the_k_sum's_error_in_the_conductance_percent": 0.7}, "LAK": {"specific_resistance_fOhm_m2": 0.293, "conductance_per_fOhm_m2": 0.9873, "perfect_crystal's_ballistic_conductance_per_fOhm_m2": {"lower grain": 1.38, "upper grain": 1.4}, "percent_of_channels_reflected": {"lower grain": 28.3, "upper grain": 29.7}, "percent_that_must_reflect_for_want_of_a_channel_at_the_same_wavevector_of_this_cell": {"lower grain": 4.0, "upper grain": 6.0}, "program's_estimate_of_the_k_sum's_error_in_the_conductance_percent": 0.7}}, "range_across_methods_as_percent_of_their_mean": 13.1, "resistivity_that_one_such_boundary_across_a_line_every_10_nm_would_add_uOhm_cm": {"r²SCAN": 2.86, "PBEsol": 2.57, "LAK": 2.93}, "copper_calculated_likewise": {"boundary": "Σ3 (7 7 -11)/(-5 -5 13)[1-10] asymmetric tilt boundary", "specific_resistance_fOhm_m2": {"r²SCAN": 0.113, "PBEsol": 0.113, "LAK": 0.117}, "this_boundary's_over_that": {"r²SCAN": 2.5, "PBEsol": 2.3, "LAK": 2.5}}, "the_boundary": {"about": "In r²SCAN, for the clean boundary in the periodic bicrystal. A bond joins atoms within 3.41 Å. An atom is disturbed if its neighbours lie, as a root mean square, over a tenth of the shortest bond from their places in either grain.", "lattice_constants_A": [3.995, 3.995, 3.995], "energy_J_m2": 0.534, "excess_volume_A3_per_A2": 0.34, "repeat's_area_A2": 59.0, "the_boundary's_plane_is": "no mirror or glide plane", "disturbed_atoms_per_nm2": 30.5, "net_bonds_missing_per_nm2": 11.9, "shortest_distances_A": {"bicrystal": {"Al–Al": 2.65}, "bulk": {"Al–Al": 2.82}}}, "its_electrons": {"method": "r²SCAN", "percent_reflected_at_0.15_eV_below_the_Fermi_level_at_it_and_0.15_eV_above": [27, 29, 29]}, "structure": {"repeat_in_the_plane_A": [[2.8246, 0.0, 0.0], [-1.4123, 20.9005, 0.0]], "lower_crystal": {"fills_the_heights_below_A": 5.709, "vectors_A": [[-2.8246, 0.0, 0.0], [1.4123, -20.9005, 0.0], [1.4123, -9.2573, 0.2699]], "atoms_A": [["Al", 1.412, 0.0, 8.813]]}, "atoms_between_A": [["Al", 0.0, 18.223, 5.853], ["Al", 1.412, 8.971, 6.132], ["Al", 1.412, 20.604, 6.399], ["Al", 0.0, 11.352, 6.664], ["Al", 1.412, 2.089, 6.929], ["Al", 1.412, 13.737, 7.208], ["Al", 0.0, 4.475, 7.466], ["Al", 0.0, 16.118, 7.76], ["Al", 1.412, 6.862, 8.01], ["Al", 1.412, 18.489, 8.292], ["Al", 0.0, 9.25, 8.564], ["Al", 1.412, -0.023, 8.823], ["Al", 1.412, 11.628, 9.099], ["Al", 0.0, 2.368, 9.362], ["Al", 0.0, 14.017, 9.651], ["Al", 1.412, 4.756, 9.89], ["Al", 1.412, 16.398, 10.228], ["Al", 0.0, 7.152, 10.437], ["Al", 0.0, 18.766, 10.716], ["Al", 1.412, 9.533, 11.015], ["Al", 0.0, 0.261, 11.241], ["Al", 0.0, 11.908, 11.515], ["Al", 1.412, 2.659, 11.794], ["Al", 1.412, 14.306, 12.091], ["Al", 0.0, 5.047, 12.302], ["Al", 0.0, 16.689, 12.735], ["Al", 1.412, 7.431, 12.873], ["Al", 1.412, 19.049, 13.128], ["Al", 0.0, 9.811, 13.506], ["Al", 1.412, 0.554, 13.647], ["Al", 1.412, 12.169, 13.914], ["Al", 0.0, 2.968, 14.244], ["Al", 0.0, 14.556, 14.508], ["Al", 1.412, 5.306, 14.716], ["Al", 0.0, 7.678, 15.293], ["Al", 1.412, 16.89, 15.375], ["Al", 0.0, 19.306, 15.5], ["Al", 0.0, 0.891, 16.014], ["Al", 1.412, 10.003, 16.101], ["Al", 0.0, 12.39, 16.267], ["Al", 1.412, 3.182, 16.85], ["Al", 0.0, 5.558, 17.082], ["Al", 0.0, 15.134, 17.173], ["Al", 1.412, 19.833, 17.785], ["Al", 0.0, 8.352, 17.968], ["Al", 0.0, 17.608, 18.343], ["Al", 1.412, 13.075, 18.464], ["Al", 0.0, 1.556, 18.745], ["Al", 0.0, 10.847, 19.221], ["Al", 1.412, 6.265, 19.258], ["Al", 1.412, 15.546, 19.638], ["Al", 0.0, 20.284, 20.043], ["Al", 0.0, 4.028, 20.053], ["Al", 1.412, 8.728, 20.437], ["Al", 0.0, 13.371, 20.809], ["Al", 1.412, 18.033, 20.908], ["Al", 1.412, 1.864, 21.223], ["Al", 0.0, 6.526, 21.609], ["Al", 1.412, 11.167, 21.774], ["Al", 0.0, 15.861, 22.076], ["Al", 1.412, 20.546, 22.404], ["Al", 1.412, 4.305, 22.585], ["Al", 0.0, 8.99, 22.894], ["Al", 1.412, 13.655, 23.202], ["Al", 0.0, 18.328, 23.411], ["Al", 0.0, 2.115, 23.689], ["Al", 1.412, 6.78, 24.008], ["Al", 0.0, 11.453, 24.24], ["Al", 1.412, 16.133, 24.515], ["Al", 0.0, 20.811, 24.807], ["Al", 0.0, 4.576, 25.045], ["Al", 1.412, 9.255, 25.333], ["Al", 0.0, 13.933, 25.614], ["Al", 1.412, 18.61, 25.861], ["Al", 1.412, 2.383, 26.135], ["Al", 0.0, 7.053, 26.423], ["Al", 1.412, 11.731, 26.686], ["Al", 0.0, 16.41, 26.957], ["Al", 0.0, 0.182, 27.232], ["Al", 1.412, 4.857, 27.495], ["Al", 0.0, 9.536, 27.763], ["Al", 1.412, 14.212, 28.035], ["Al", 0.0, 18.891, 28.299], ["Al", 0.0, 2.669, 28.569], ["Al", 1.412, 7.347, 28.852]], "upper_crystal": {"fills_the_heights_above_A": 28.991, "vectors_A": [[2.8246, 0.0, 0.0], [1.4123, 20.9005, 0.0], [1.4123, 4.6764, 0.2699]], "atoms_A": [["Al", 0.0, -2.297, 25.886]]}}, "run_times": ["r²SCAN relaxation between two leads, in our DFT code (137 atoms): 13 s on one H100.", "r²SCAN transmission in our DFT code (197 atoms): 2,184 s on 32 vCPUs (AMD EPYC 9755).", "PBEsol transmission in our DFT code (197 atoms): 1,755 s on 32 vCPUs (AMD EPYC 9755).", "LAK transmission in our DFT code (197 atoms): 2,300 s on 32 vCPUs (AMD EPYC)."]}